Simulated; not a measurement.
{"formula": "Sc2ZnS", "space_group": "Cmcm", "property": "Bader charges", "method": {"name": "r²SCAN, with Bader's analysis of the density", "program": "our DFT code", "known_error": "In our tests on over 100 crystals, our DFT code's and VASP's mean charges of an element differed by 0.01 e in the median, and by about 0.3 e at most, in perchlorates, where our DFT code's match a calculation with all the electrons."}, "notes": ["Sites are numbered by element in the order of the structure's list, and are given only where an element's atoms differ by 0.05 e or more.", "A Bader charge is not an oxidation state: in a salt it's usually smaller, and in an alloy it also counts how the atoms share the space.", "Our own script averages the atoms' charges, and gives any maximum of the density on a bond between two like atoms of a non-metal or metalloid to those atoms.", "Electrons between the atoms, as in an electride, count as an atom's unless the density has a maximum there."], "values": {"mean_charges_e": {"Sc": 1.54, "Zn": -1.47, "S": -1.62}, "charges_of_unlike_sites_e": {"Sc1": 1.48, "Sc2": 1.61}, "mean_basin_volumes_Å3": {"Sc": 11.9, "Zn": 24.8, "S": 25.4}}, "structure": {"cell": {"a": 3.701, "b": 20.879, "c": 3.826}, "sites": [["Sc", "4c", 0, 0.072, 0.25], ["Sc", "4c", 0, 0.3164, 0.25], ["Zn", "4c", 0, 0.4596, 0.25], ["S", "4c", 0, 0.1929, 0.25]], "relaxed_in": "r²SCAN", "starting_structure": "a calculated one from the Alexandria database"}, "ground_state": {"method": "r²SCAN", "program": "our DFT code", "energy_above_hull_meV_per_atom": 21, "magnetic_order": "none"}, "run_times": {"this_property": ["Our DFT code, r²SCAN single point with Bader charges (8 atoms, 640 k-points): 26 s on 4 vCPUs (AMD EPYC)."]}}